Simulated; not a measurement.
{"material": "amorphous SiO₂/largely crystalline HfO₂ with an oxide layer of 75% Tc and 25% B", "family": "dipole layers between amorphous silica and largely crystalline hafnia", "design": {"dopant": "B", "codopant": "Tc", "share": 75}, "added_cations_1e14_per_cm2": {"B": 1.81, "Tc": 5.44}, "method": "Learned potentials made this structure. NEP89 quenched the two films, and PET-MAD relaxed them, and then, with every mass set to 25 u, melted the middle of the stack at 5000 K, held it at 3200 K for 4.5 ps, cooled it to 1400 K in 9 ps and then to 100 K, and relaxed it. r²SCAN at 500 eV (PAW, Γ point, dipole correction) then relaxed it for up to 12 steps, towards 0.12 eV/Å. Atoms tagged 0 stayed where the potentials put them, and those tagged 2 moved as one body. The undoped stacks' and crystalline oxides' values were calculated beforehand in the DFT code, with the same PAW files. A threshold shift is the vacuum step of a blank, which is the same stack with a layer of HfO₂, less this stack's. In trials with Tc alone, no chain of bonds joined the silica to the hafnia in 8 of 11 cells. The shift of such a cell is that of two separate faces with the oxide between them, and not of a bonded gate stack.", "check_against_measurements": "This method missed its check: for six elements, differences between mean shifts were 0.32 V off, where 0.25 was allowed and predicting no change gives 0.44. That supports a large change's direction, and not its size. The other quantities are unchecked. No measured shift was compared for B. No measured shift was compared for Tc.", "limits": "There is no silicon channel, gate metal or fixed charge, and the layer was put at the interface by hand. The potentials have no explicit long-range electrostatics. PET-MAD's energies favour large dipoles more than r²SCAN's do, so it probably exaggerates differences between layers. The slab's free faces can set its gap. The melt's height is fixed by an assumed volume for each oxide, which the added thickness mostly repeats.", "note": "This is one small glass. Its step scatters from glass to glass by 0.6 to 1.2 V, depending on the layer, so only the mean of many is a prediction. A state's shares are as the DFT code divides it among the atoms, and another division would give other shares.", "zero_of_the_shifts": "The blank only adds HfO₂ to HfO₂, which should shift nothing, yet its vacuum step lies 0.26 ± 0.05 V from that of the stack with no layer, for an unknown cause. So the zero of these shifts is unsure by about that much, and those from the blank were mostly more negative than the measured ones.", "r2SCAN": {"vacuum_step_hafnia_less_silica_eV": 0.001, "slab_gap_eV": 1.121, "highest_filled_state_shares": {"O": 0.96, "Si": 0.0, "Hf": 0.04, "Tc": 0.0, "B": 0.0}, "lowest_empty_state_shares": {"O": 0.48, "Si": 0.01, "Hf": 0.0, "Tc": 0.5, "B": 0.0}, "threshold_shift_V": -1.842, "largest_force_left_eV_per_angstrom": 0.19, "dopants": {"B": {"effective_coordination_number": 2.96, "oxygen_bond_angstrom": 1.352, "share_of_its_oxygens_on_Si": 0.5, "share_of_its_oxygens_on_Hf": 0.5}, "Tc": {"effective_coordination_number": 3.91, "oxygen_bond_angstrom": 1.718, "share_of_its_oxygens_on_Si": 0.2, "share_of_its_oxygens_on_Hf": 0.28}}, "Si_O_Si_bridges": 42, "oxygens_on_one_Si": 12, "O_O_bonds": 0}, "structure_from_the_learned_potentials": {"cell_angstrom": [10.5, 10.5, 32.0], "elements": "O Si O Si O O Si Si O Si O Si O O O O Si O O O O Si Si O O O Si O O O O O Si O O O O Si O O O O Si O O Si Si Si O O O Si O O Si O O O O O O Si Si O O O O O Si Si Si Si O Hf O O Hf O O O Hf Hf O O O Hf O Hf O Hf O O Hf O O O O Hf O O O O O Hf Hf O O Hf Hf O O Hf Hf O Hf O O Hf O O O O O O O O Hf O Hf O Hf O O O O O O Hf O O O Hf Hf Hf O O O Tc O O B O O O O Tc O O O O O Tc O O O O O O O B Tc Tc O Tc O O", "tags": "00111000011111000101011110011001010101110110101111110011011000000000001111222222211212111121222212111111212122222222212111122221112212121111211111111111111111111111111111111111", "positions_angstrom": [[10.264, 2.8, 5.628], [2.263, 7.018, 7.173], [5.561, 2.728, 13.39], [5.415, 1.831, 12.029], [5.223, 7.759, 12.321], [3.798, 2.827, 8.418], [10.419, 5.594, 7.668], [8.931, 3.667, 6.137], [3.517, 6.931, 6.17], [6.404, 7.391, 11.314], [4.491, 2.618, 10.969], [3.356, 3.152, 9.942], [7.479, 4.225, 11.522], [6.751, 8.818, 10.581], [2.628, 7.058, 8.753], [5.298, 7.05, 7.994], [6.586, 6.3, 8.586], [10.489, 3.547, 15.049], [7.691, 7.498, 8.651], [9.03, 6.08, 10.625], [1.378, 5.684, 6.99], [1.292, 1.347, 11.393], [3.411, 10.317, 13.002], [8.976, 2.572, 10.068], [10.23, 8.508, 10.518], [4.754, 1.205, 6.476], [3.985, 2.627, 6.813], [8.664, 9.966, 9.012], [2.352, 0.243, 11.868], [5.816, 10.239, 8.447], [1.142, 0.468, 6.258], [5.46, 5.457, 14.294], [9.658, 3.0, 8.698], [3.806, 0.908, 17.059], [2.437, 2.69, 6.265], [1.395, 1.548, 15.977], [10.167, 6.987, 8.445], [8.326, 5.538, 11.96], [5.715, 3.488, 16.184], [4.838, 0.388, 12.466], [7.506, 3.908, 5.351], [3.256, 7.106, 11.302], [7.212, 9.155, 9.06], [3.308, 9.922, 7.568], [9.06, 2.61, 12.713], [5.055, 7.336, 6.406], [10.219, 9.887, 9.662], [10.236, 6.962, 10.071], [6.174, 6.2, 10.182], [6.909, 1.656, 11.432], [3.269, 8.711, 13.077], [1.03, 2.47, 17.282], [1.452, 8.335, 6.665], [1.031, 9.946, 8.665], [2.574, 6.243, 10.156], [1.972, 2.41, 10.366], [5.306, 8.948, 6.183], [3.198, 4.759, 10.048], [7.451, 6.804, 12.406], [5.923, 6.235, 5.541], [10.247, 4.506, 8.85], [1.723, 9.815, 7.243], [6.281, 4.722, 6.112], [6.855, 5.044, 7.601], [4.933, 3.802, 6.184], [8.547, 2.899, 7.52], [9.44, 5.187, 6.447], [0.447, 2.175, 8.113], [0.943, 2.064, 6.544], [4.836, 10.209, 7.141], [2.667, 0.538, 16.005], [8.111, 2.732, 11.425], [1.621, 1.516, 18.501], [5.54, 0.714, 21.593], [0.606, 6.435, 26.586], [0.601, 8.877, 26.647], [9.356, 2.489, 26.225], [2.352, 6.484, 24.627], [4.102, 6.434, 26.584], [2.353, 1.237, 24.643], [2.352, 7.73, 26.216], [0.83, 3.766, 21.504], [7.795, 10.349, 22.985], [9.352, 9.209, 24.834], [4.047, 7.57, 16.167], [5.855, 2.489, 26.225], [4.605, 2.424, 22.397], [2.361, 4.892, 18.799], [7.495, 7.524, 22.575], [2.443, 6.593, 22.421], [5.85, 6.488, 24.626], [2.001, 6.88, 17.888], [0.605, 5.072, 25.109], [2.353, 3.955, 24.828], [7.604, 8.877, 26.649], [0.604, 3.634, 26.644], [9.818, 7.795, 21.664], [9.353, 7.733, 26.218], [9.98, 2.496, 17.802], [2.145, 5.469, 20.771], [4.456, 10.012, 22.99], [6.836, 6.433, 18.152], [8.785, 0.399, 20.655], [9.136, 6.177, 22.452], [4.103, 10.323, 25.125], [3.4, 0.499, 20.702], [9.356, 6.485, 24.63], [3.783, 1.514, 19.013], [7.604, 10.325, 25.128], [5.855, 3.959, 24.83], [7.605, 1.192, 26.602], [2.354, 2.487, 26.225], [0.603, 10.324, 25.126], [9.357, 3.955, 24.826], [7.607, 5.071, 25.107], [0.607, 1.19, 26.602], [4.101, 8.875, 26.646], [9.206, 1.438, 22.431], [4.105, 1.189, 26.601], [2.302, 2.9, 22.412], [4.294, 5.402, 18.084], [4.357, 6.979, 22.326], [0.39, 1.783, 20.951], [5.854, 9.213, 24.838], [7.607, 3.634, 26.64], [5.854, 1.241, 24.643], [5.853, 7.731, 26.216], [9.205, 10.308, 17.704], [1.706, 10.229, 21.518], [0.78, 9.815, 19.862], [4.103, 5.071, 25.108], [2.352, 9.21, 24.834], [7.083, 2.219, 22.044], [9.354, 1.236, 24.644], [0.028, 0.584, 10.718], [7.602, 6.436, 26.58], [0.328, 0.14, 22.946], [10.242, 0.846, 19.257], [8.822, 4.995, 17.604], [5.901, 4.947, 20.459], [4.103, 3.632, 26.641], [6.097, 3.898, 22.247], [8.288, 9.047, 21.405], [5.62, 8.285, 22.86], [3.382, 3.375, 19.462], [1.348, 4.612, 12.952], [0.938, 2.123, 12.771], [5.519, 6.076, 19.122], [4.025, 4.551, 22.928], [9.576, 3.421, 22.287], [3.891, 7.834, 12.233], [1.032, 6.173, 10.594], [8.838, 5.393, 20.382], [1.608, 7.038, 15.148], [4.875, 7.514, 19.668], [9.135, 4.236, 19.049], [0.612, 5.427, 22.9], [9.041, 7.708, 16.747], [9.354, 5.12, 13.126], [3.174, 0.393, 14.485], [1.713, 3.919, 17.208], [2.408, 7.754, 16.423], [8.06, 2.987, 19.386], [8.205, 8.363, 19.402], [5.598, 1.354, 19.734], [2.038, 9.529, 16.458], [7.51, 4.997, 23.027], [0.436, 4.19, 19.496], [6.72, 9.161, 17.096], [3.556, 3.265, 22.616], [8.25, 8.836, 17.71], [5.017, 3.89, 14.704], [6.206, 9.296, 21.181], [0.041, 3.662, 13.394], [3.346, 3.814, 14.852], [2.014, 8.38, 22.002]]}, "structure_after_r2SCAN": {"cell_angstrom": [10.5, 10.5, 32.0], "elements": "O Si O Si O O Si Si O Si O Si O O O O Si O O O O Si Si O O O Si O O O O O Si O O O O Si O O O O Si O O Si Si Si O O O Si O O Si O O O O O O Si Si O O O O O Si Si Si Si O Hf O O Hf O O O Hf Hf O O O Hf O Hf O Hf O O Hf O O O O Hf O O O O O Hf Hf O O Hf Hf O O Hf Hf O Hf O O Hf O O O O O O O O Hf O Hf O Hf O O O O O O Hf O O O Hf Hf Hf O O O Tc O O B O O O O Tc O O O O O Tc O O O O O O O B Tc Tc O Tc O O", "tags": "00111000011111000101011110011001010101110110101111110011011000000000001111222222211212111121222212111111212122222222212111122221112212121111211111111111111111111111111111111111", "positions_angstrom": [[10.264, 2.8, 5.628], [2.263, 7.018, 7.173], [5.533, 2.612, 13.406], [5.385, 1.776, 12.007], [5.251, 7.777, 12.331], [3.798, 2.827, 8.418], [10.419, 5.594, 7.668], [8.931, 3.667, 6.137], [3.517, 6.931, 6.17], [6.426, 7.393, 11.32], [4.466, 2.611, 10.977], [3.335, 3.126, 9.939], [7.466, 4.216, 11.528], [6.77, 8.817, 10.578], [2.628, 7.058, 8.753], [5.298, 7.05, 7.994], [6.586, 6.3, 8.586], [10.411, 3.418, 15.043], [7.691, 7.498, 8.651], [9.041, 6.057, 10.622], [1.378, 5.684, 6.99], [1.267, 1.312, 11.373], [3.371, 10.254, 12.95], [8.961, 2.587, 10.063], [10.199, 8.514, 10.509], [4.754, 1.205, 6.476], [3.985, 2.627, 6.813], [8.657, 9.965, 8.981], [2.298, 0.181, 11.828], [5.816, 10.239, 8.447], [1.142, 0.468, 6.258], [5.755, 5.306, 14.345], [9.658, 3.0, 8.698], [3.74, 0.658, 17.011], [2.437, 2.69, 6.265], [1.318, 1.351, 15.976], [10.167, 6.987, 8.445], [8.332, 5.522, 11.96], [5.838, 3.296, 16.211], [4.788, 0.328, 12.386], [7.506, 3.908, 5.351], [3.357, 6.997, 11.281], [7.211, 9.153, 9.055], [3.308, 9.922, 7.568], [9.028, 2.568, 12.703], [5.055, 7.336, 6.406], [10.202, 9.884, 9.642], [10.23, 6.965, 10.075], [6.185, 6.202, 10.183], [6.878, 1.64, 11.392], [3.224, 8.647, 13.005], [1.002, 2.298, 17.28], [1.452, 8.335, 6.665], [1.031, 9.946, 8.665], [2.574, 6.223, 10.149], [1.959, 2.368, 10.35], [5.306, 8.948, 6.183], [3.135, 4.722, 10.019], [7.482, 6.805, 12.4], [5.923, 6.235, 5.541], [10.247, 4.506, 8.85], [1.723, 9.815, 7.243], [6.281, 4.722, 6.112], [6.855, 5.044, 7.601], [4.933, 3.802, 6.184], [8.547, 2.899, 7.52], [9.44, 5.187, 6.447], [0.447, 2.175, 8.113], [0.943, 2.064, 6.544], [4.836, 10.209, 7.141], [2.593, 0.338, 15.955], [8.08, 2.716, 11.414], [1.613, 1.353, 18.49], [5.408, 0.62, 21.569], [0.541, 6.353, 26.574], [0.536, 8.795, 26.636], [9.29, 2.407, 26.213], [2.287, 6.402, 24.615], [4.036, 6.352, 26.572], [2.288, 1.155, 24.631], [2.287, 7.648, 26.204], [0.721, 3.673, 21.483], [7.768, 10.248, 22.979], [9.287, 9.127, 24.822], [3.715, 7.155, 15.72], [5.79, 2.407, 26.213], [4.51, 2.335, 22.419], [2.367, 4.719, 18.769], [7.432, 7.44, 22.591], [2.427, 6.409, 22.401], [5.784, 6.406, 24.614], [1.904, 6.67, 17.713], [0.54, 4.99, 25.097], [2.288, 3.873, 24.816], [7.539, 8.795, 26.637], [0.538, 3.552, 26.632], [9.707, 7.684, 21.554], [9.288, 7.651, 26.206], [9.953, 2.342, 17.831], [2.119, 5.322, 20.72], [4.308, 9.883, 22.974], [6.928, 5.996, 18.118], [8.752, 0.272, 20.637], [9.075, 6.112, 22.453], [4.038, 10.242, 25.113], [3.366, 0.425, 20.708], [9.291, 6.403, 24.618], [3.761, 1.337, 18.96], [7.539, 10.243, 25.116], [5.79, 3.878, 24.818], [7.539, 1.11, 26.59], [2.288, 2.405, 26.214], [0.538, 10.242, 25.114], [9.292, 3.873, 24.814], [7.541, 4.989, 25.095], [0.541, 1.108, 26.59], [4.036, 8.793, 26.634], [9.15, 1.321, 22.43], [4.039, 1.107, 26.589], [2.214, 2.839, 22.374], [4.257, 5.388, 18.092], [4.323, 6.883, 22.239], [0.32, 1.697, 20.954], [5.789, 9.131, 24.826], [7.542, 3.552, 26.628], [5.789, 1.159, 24.631], [5.787, 7.649, 26.204], [9.191, 10.2, 17.729], [1.747, 10.064, 21.627], [0.829, 9.695, 19.946], [4.038, 4.989, 25.097], [2.287, 9.128, 24.822], [6.992, 2.11, 22.019], [9.289, 1.154, 24.632], [-0.014, 0.589, 10.69], [7.536, 6.355, 26.568], [0.283, 0.025, 22.932], [10.273, 0.684, 19.32], [9.074, 4.904, 17.479], [5.867, 4.776, 20.479], [4.037, 3.55, 26.63], [6.04, 3.775, 22.316], [8.186, 8.957, 21.384], [5.546, 8.175, 22.871], [3.431, 3.225, 19.36], [1.362, 4.547, 13.069], [0.912, 2.084, 12.754], [5.588, 5.876, 19.108], [3.929, 4.482, 22.917], [9.478, 3.305, 22.286], [3.918, 7.788, 12.206], [1.04, 6.215, 10.614], [8.908, 5.244, 20.294], [1.139, 6.859, 15.041], [5.202, 7.406, 19.632], [9.166, 4.109, 18.936], [0.54, 5.335, 22.868], [9.558, 7.543, 17.05], [9.371, 5.08, 13.116], [3.116, 0.318, 14.426], [1.698, 3.737, 17.172], [2.156, 7.488, 16.195], [7.889, 3.038, 19.137], [8.012, 8.256, 19.34], [5.565, 1.168, 19.685], [1.971, 9.292, 16.285], [7.46, 4.91, 23.006], [0.463, 3.99, 19.455], [7.074, 8.67, 16.705], [3.466, 3.192, 22.599], [8.435, 8.626, 17.682], [5.149, 3.796, 14.76], [6.122, 9.219, 21.218], [0.016, 3.605, 13.401], [3.483, 3.899, 14.938], [1.936, 8.191, 22.034]]}, "run_times": ["melt and quench of 2 cells with the learned potential PET-MAD, 64 runs (176 atoms): 3,810 to 7,221 s each on 4 vCPUs (AMD EPYC).", "r²SCAN relaxation, 127 runs (176 atoms): 197 to 989 s each on 16 vCPUs (AMD EPYC, Intel Xeon).", "HSE06 single point, 3 runs (176 atoms): 1,290 to 1,454 s each on 16 vCPUs (AMD EPYC, Intel Xeon)."]}